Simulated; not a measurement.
{"formula": "Cs2InVBr6", "space_group": "Fm-3m", "property": "relaxed structure and formation energy", "method": {"name": "r²SCAN+U+rVV10 (U = 1 eV on V)", "program": "dft", "known_error": "On oxides and halides with a U in our tests, it missed measured formation enthalpies by 0.03 eV per atom and volumes by 2% on average. Its competing phases and elements may have used any of our builds. Put on one zero, their energies agreed within 0.13 meV per atom in nine of ten, but about one magnetic run in fifty ended in another state."}, "notes": ["A learned potential took the relaxation's first steps, and DFT finished it. No distortion of lower symmetry was looked for, except any that an order of spins or orbitals brings, so the crystal may be unstable against one.", "The hull is built from a list of measured and predicted phases of these elements, in the same method. Most of those were relaxed by a learned potential and then loosely by DFT, which in a few left the potential's cell as it was.", "The energies of the metals with a U, and of O₂, F₂ and Cl₂, each have a shift that is fitted to measured formation enthalpies.", "The formation energy is relative to bcc Cs, fcc In, V's fitted energy and solid Br₂.", "Our list of phases has no other structure of this formula, so none was compared.", "Its gap is called direct or indirect in the zone of the magnetic cell, which is twice as large as the crystal's primitive cell and folds its bands.", "In our tests on five chlorides and bromides, the gap in r²SCAN with a U was up to 1.5 eV too narrow.", "r²SCAN+U+rVV10 can choose the wrong magnetic order, or give one to a crystal that really has none."], "caution": "Some of these results are doubtful; see the notes after them.", "structure": {"cell": {"a": 11.165}, "sites": [["Cs", "8c", 0.25, 0.25, 0.25], ["In", "4a", 0, 0, 0], ["V", "4b", 0.5, 0.5, 0.5], ["Br", "24e", 0.2709, 0, 0]], "relaxed_in": "r²SCAN+U+rVV10 (U = 1 eV on V)", "before_relaxation": {"source": "a calculated one from the Alexandria database", "space_group": "Fm-3m", "cell": {"a": 11.411}, "sites": [["Cs", "8c", 0.25, 0.25, 0.25], ["In", "4a", 0, 0, 0], ["V", "4b", 0.5, 0.5, 0.5], ["Br", "24e", 0.2748, 0, 0]]}}, "values": {"formation_energy_eV_per_atom": -1.42, "energy_above_hull_meV_per_atom": 106, "band_gap_eV": 0.58, "gap_is_direct": false, "least_direct_gap_eV": 0.6, "density_g_per_cm3": 4.35, "volume_Å3_per_atom": 34.8, "magnetic_order": "antiferromagnetic", "kind_of_order_is_decided_in_this_method": true, "net_moment_μB_per_formula_unit": 0.0, "dimensions_of_bonding": 3, "is_polar": false, "nearest_neighbours_Å": {"V–Br": 2.56, "In–Br": 3.02, "Cs–Br": 3.95}, "neighbours": {"Cs": "12 Br at 3.95 Å [CsBr₁₂ cuboctahedron]", "In": "6 Br at 3.02 Å [InBr₆ octahedron]", "V": "6 Br at 2.56 Å [VBr₆ octahedron]", "Br": "1 V at 2.56 Å, 1 In at 3.02 Å (V–Br–In 180°) and 4 Cs at 3.95 Å"}, "lowest_mixture_of_other_formulas": [{"formula": "CsVBr3", "space_group": "P6_3/mmc", "share_of_atoms": 0.5, "formation_energy_eV_per_atom": -1.617, "structure_is_from": "the Materials Project"}, {"formula": "Cs3In2Br9", "space_group": "P6_3/mmc", "share_of_atoms": 0.467, "formation_energy_eV_per_atom": -1.537, "structure_is_from": "Alexandria"}, {"formula": "In", "share_of_atoms": 0.033}], "energy_above_that_mixture_meV_per_atom": 106}, "notes_on_the_results": {"notes": ["Through its 6 Br, In shares corners with 6 V. Through its 6 Br, V shares corners with 6 In. That count leaves out Cs.", "Occupations of the d shells' natural orbitals, out of 1 for each spin, with U = 1 eV on V: V, majority 0.99 × 2, 0.35 × 2, 0.11 and minority 0.24 × 2, 0.08, 0.06 × 2.", "The electrons with a U may settle in several states, and this is the lowest that a search found in this cell. The orbitals with a U have less symmetry than the starting structure, and the atoms were free to follow."]}, "run_times": {"relaxation_and_ground_state": ["The learned potential PET-OMat, first guess at the structure, which DFT may not use (10 atoms): 10 s on 4 vCPUs (AMD EPYC).", "r²SCAN+U+rVV10 single point, 3 runs (10 atoms): from 34 s (4×4×4 k-mesh, light settings) to 83 s (3×3×3 k-mesh, spin-polarised) on 4 vCPUs (Intel Xeon), summing to 3.3 min.", "r²SCAN+U+rVV10 search for the lowest filling of the orbitals, 3 runs (spin-polarised, light settings): from 2.5 min to 6.0 min (both of those: 10 atoms, 2×2×2 k-mesh) on 4 vCPUs (Intel Xeon), summing to 11 min.", "r²SCAN+U+rVV10 single point, 7 runs (10 atoms, spin-polarised): from 12 s (4×4×4 k-mesh, light settings) to 42 s (3×3×3 k-mesh) on 4 vCPUs (Intel Xeon), summing to 2.5 min.", "r²SCAN+U+rVV10 single point, 5 runs (spin-polarised): from 5 s (10 atoms, 128 k-points) to 15 s (20 atoms, 32 k-points, light settings) on 16 vCPUs, summing to 52 s.", "r²SCAN+U+rVV10 relaxation (10 atoms, 3×3×3 k-mesh, spin-polarised, 7 steps): 33 s on 4 vCPUs (Intel Xeon).", "r²SCAN+U+rVV10 relaxation, 5 runs (spin-polarised): from 6 s (10 atoms, 5×5×5 k-mesh, 2 steps) to 64 s (20 atoms, 64 k-points, 4 steps) on 16 vCPUs, summing to 2.3 min.", "r²SCAN+U+rVV10 single point with band energies, 2 runs (20 atoms, 64 k-points, spin-polarised): 41 s (bands at 10 k-points) and 55 s (bands at 77 k-points) on 16 vCPUs.", "Together these used 2.5 vCPU-hours."]}}